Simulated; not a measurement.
{"formula": "In2ZrNb2S6", "space_group": "R32", "property": "orbital make-up of the electronic states", "method": {"name": "r²SCAN+rVV10, with Löwdin's projections of the states", "program": "our DFT code", "known_error": "In our tests on 61 crystals, our DFT code and VASP agreed within 0.05 eV on a centre and 1 point on a share nine times in ten, but another choice of orbitals often changes a share by 10 to 60% of itself, and typically moves a centre by 0.1 eV, or by 0.3 for an early metal's d and 0.7 for a metal's p."}, "notes": ["Our DFT code projects the states on free atoms' orbitals, made orthogonal by Löwdin's method, and our own script averages over energy, so counts and shares are approximate.", "A shell's centre is the mean energy of the middle 80% of its filled states, over all its element's atoms, and its marks are the means around their 10% and 90% points. Its count includes its share of the bonds, so a formally empty shell has one too.", "Energies are from the Fermi level, and states are counted down to −17 eV. A shell may have gaps between its marks, so its centre is a mean and needn't be a level. Weight in a distant band can pull a mark far out, and the centre too.", "Densities of states are of both spins, and are converged to about 5%, except beside narrow peaks and in dips. Those at the Fermi level are averaged over about 0.1 eV, so beside a steep edge they take in its tail.", "The rest of the states lies in shells that aren't named, such as most elements' outer s, or in no orbital, as between the atoms. Most metals' empty p shells aren't projected on, so their neighbours' counts and shares take in part of that weight.", "These states are calculated without spin–orbit coupling, which would split In 5p."], "caution": "The crystal's structure or ground state is in some doubt; see the notes after the results.", "values": {"filled_shells": {"In 5s": {"electrons_per_atom": 1.7, "centre_eV": -3.6, "lower_mark_eV": -6.8, "upper_mark_eV": -1.0}, "In 5p": {"electrons_per_atom": 1.1, "centre_eV": null, "lower_mark_eV": null, "upper_mark_eV": -1.2}, "Zr 4d": {"electrons_per_atom": 2.9, "centre_eV": null, "lower_mark_eV": null, "upper_mark_eV": -0.3}, "Nb 4d": {"electrons_per_atom": 4.1, "centre_eV": null, "lower_mark_eV": null, "upper_mark_eV": -0.3}, "S 3p": {"electrons_per_atom": 4.5, "centre_eV": -3.61, "lower_mark_eV": -5.7, "upper_mark_eV": -1.9}}, "states_at_the_fermi_level_per_eV_per_atom": 0.44, "mean_states_per_eV_per_atom_in_ranges_from_the_fermi_level": {"−1.5 to 0 eV": 0.39, "−0.3 to 0 eV": 0.5, "0 to 0.3 eV": 0.35, "0 to 1.5 eV": 0.2}, "shares_at_the_fermi_level_percent": {"Nb 4d": 52, "Zr 4d": 24, "S 3p": 14, "In 5p": 3, "In 5s": 2, "the rest": 5}, "states_at_the_fermi_level_per_eV_per_atom_of_its_element": {"In 5s": 0.045, "In 5p": 0.083, "Zr 4d": 1.14, "Nb 4d": 1.24, "S 3p": 0.11}}, "structure": {"cell": {"a": 5.934, "c": 24.258}, "sites": [["In", "6c", 0, 0, 0.1826], ["Zr", "3a", 0, 0, 0], ["Nb", "6c", 0, 0, 0.3337], ["S", "18f", 0.0006, 0.3447, 0.0643]], "relaxed_in": "r²SCAN+rVV10", "starting_structure": "a calculated one, made by putting other elements into a structure from the Materials Project or the Crystallography Open Database and relaxing it with the learned potential PET-OMat"}, "ground_state": {"method": "r²SCAN+rVV10", "program": "our DFT code", "energy_above_hull_meV_per_atom": 84, "magnetic_order": "ferromagnetic", "kind_of_order_is_decided_in_this_method": false}, "notes_on_the_results": {"notes": ["Part of In 5p lies far down, among the s bands, which pull its lower mark down to −13.4 eV, and can pull its centre too, which comes out at −4.91 eV, so neither is given as a value.", "Part of Zr 4d lies far down, among the s bands, which pull its lower mark down to −9.7 eV, and can pull its centre too, which comes out at −3.10 eV, so neither is given as a value.", "Part of Nb 4d lies far down, among the s bands, which pull its lower mark down to −9.0 eV, and can pull its centre too, which comes out at −3.06 eV, so neither is given as a value.", "Within 1.5 eV of the Fermi level the density of states, per eV and atom and averaged over about 0.1 eV, is highest (0.69) at −0.30 eV. It stays above half of that from −0.68 to +0.13 eV. Within 1.5 eV of the Fermi level it is lowest (0.022) at +1.05 eV.", "The remaining notes are on the crystal's structure and ground state.", "The magnetic order is undecided, since the lowest states are too close to rank with confidence. DFT often gives a metal weak moments that the real one lacks, so this one's may not be real."]}, "run_times": {"this_property": ["Our DFT code, r²SCAN+rVV10 single point with density of states, 2 runs (11 atoms, 13×13×13 k-mesh for the density of states, spin-polarised): 1.7 min (7×7×7 k-mesh) and 2.7 min (11×11×11 k-mesh) on 16 vCPUs (AMD EPYC)."]}}